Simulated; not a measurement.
{"formula": "Ag3Se2", "space_group": "C2/m", "property": "electric field gradients and quadrupole couplings", "method": {"name": "r²SCAN", "program": "dft", "known_error": "In our tests on 74 crystals, 83 quadrupole couplings of various elements lay typically 10% from the measured ones, and within 25% four times in five, though small ones can be far off."}, "notes": ["The gradients are for atoms at rest. Vzz is the tensor's principal value of largest size. A site's number counts its element's sites in the structure's order."], "caution": "Some of these results are doubtful; see the notes after them.", "structure": {"cell": {"a": 13.874, "b": 4.065, "c": 9.481, "beta": 130.38}, "sites": [["Ag", "2a", 0, 0, 0], ["Ag", "2d", 0, 0.5, 0.5], ["Ag", "4i", 0.1101, 0, 0.8013], ["Ag", "4i", 0.1833, 0, 0.5544], ["Se", "4i", 0.2472, 0, 0.1848], ["Se", "4i", 0.438, 0, 0.7214]], "relaxed_in": "r²SCAN", "starting_structure": "a calculated one from the Alexandria database"}, "values": {"sites": {"Ag1": {"Vzz_1e21_V_per_m2": -4.97, "asymmetry": 0.27, "Vzz_axis": "towards a neighbouring Se"}, "Ag2": {"Vzz_1e21_V_per_m2": 6.07, "asymmetry": 0.38, "Vzz_axis": "along b"}, "Ag3": {"Vzz_1e21_V_per_m2": 3.5, "asymmetry": 0.29, "Vzz_axis": "towards a neighbouring Se"}, "Ag4": {"Vzz_1e21_V_per_m2": 2.82, "asymmetry": 0.14, "Vzz_axis": "at 33° to its shortest bond (to Se)"}, "Se1": {"Vzz_1e21_V_per_m2": -14.5, "asymmetry": 0.95}, "Se2": {"Vzz_1e21_V_per_m2": -11.9, "asymmetry": 0.39}}}, "ground_state": {"method": "r²SCAN", "program": "dft", "energy_above_hull_meV_per_atom": 54, "magnetic_order": "none"}, "notes_on_the_results": {"notes": ["By Löwdin's projections, Ag1's d orbitals hold 9.84 electrons, and dxy + dx²−y² − (dxz + dyz)/2 − dz² is +0.07, with z along the axis of Vzz; Ag2's d orbitals hold 9.83 electrons, and dxy + dx²−y² − (dxz + dyz)/2 − dz² is −0.05, with z along the axis of Vzz; Ag3's d orbitals hold 9.84 electrons, and dxy + dx²−y² − (dxz + dyz)/2 − dz² is −0.02, with z along the axis of Vzz. These counts move charge from anions to cations, so they compare only between sites with like neighbours, and to about 0.03 electron. A positive imbalance makes Vzz more positive, but uneven p orbitals, which aren't counted, often outweigh it.", "At Se1 and Se2, a coarser mesh of k-points may change the gradient by up to a quarter, or by 0.04 × 10²¹ V/m² where it is small.", "Where the asymmetry is near 1, Vzz's sign and axis say little."]}, "run_times": {"this_property": ["r²SCAN single point with electric field gradients, 2 runs (10 atoms): 36 s (1,029 k-points) and 78 s (2,187 k-points) on 16 vCPUs (Intel Xeon).", "r²SCAN single point (10 atoms, 480 k-points): 11 s on 16 vCPUs (AMD EPYC).", "Together these used 33 vCPU-minutes."]}}